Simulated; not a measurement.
{"formula": "HfGeO4", "space_group": "I4_1/a", "property": "relaxed structure and ground state", "method": {"name": "optB86b-vdW", "program": "VASP 6.6.1", "in_general": "The crystal is relaxed with density functional theory in VASP, a plane-wave PAW code, using optB86b-vdW, a nonlocal van der Waals functional, with spin. DFT starts from a learned potential's guess (PET-MAD or PET-OMat) where that lies near the starting structure, and from the starting structure too where the guess goes far. A few collinear magnetic orders are tried wherever a moment survives, and the relaxation keeps the starting symmetry unless such an order lowers it. All this is at 0 K, for perfectly ordered crystals, without zero-point energy, spin–orbit coupling or a Hubbard U. VASP gives the energies, forces and stresses, and our own optimiser moves the atoms and the cell, with the stress corrected for the finite cutoff."}, "values": {"volume_Å3_per_atom": 10.41, "density_g_per_cm3": 8.38, "formation_energy_eV_per_atom": -2.769, "band_gap_eV": 4.18, "least_direct_gap_eV": 4.27, "magnetic_order": "none"}, "structure": {"origin_choice": 2, "cell": {"a": 4.872, "c": 10.529}, "sites": [["Hf", "4a", 0, 0.25, 0.125], ["Ge", "4b", 0, 0.25, 0.625], ["O", "16f", 0.1737, 0.0191, 0.2924]], "relaxed_in": "optB86b-vdW", "starting_structure": "a measured one from the Crystallography Open Database", "before_relaxation": {"space_group": "I4_1/a", "origin_choice": 2, "cell": {"a": 4.862, "c": 10.497}, "sites": [["Hf", "4a", 0, 0.25, 0.125], ["Ge", "4b", 0, 0.25, 0.625], ["O", "16f", 0.1739, 0.0178, 0.2919]]}}, "measured": ["Measured at an unlisted temperature: a = 4.862 Å and c = 10.497 Å (Ennaciri et al., Journal of the Less Common Metals, 1986; COD 1001684). The relaxed volume is 0.7% larger. In the measured cell, the relaxed fractional coordinates put every atom within 0.01 Å of its measured place."], "notes_on_the_results": {"notes": ["Relaxed HfGeO₄: space group I4_1/a, 12 atoms in the primitive cell, 10.41 Å³ per atom, 8.38 g/cm³", "Neighbours: Hf has 8 O (4 at 2.13 and 4 at 2.26 Å) [HfO₈ triangular dodecahedron]. Ge has 4 O at 1.79 Å [GeO₄ tetrahedron, angles 104 to 122°]. O has 1 Ge at 1.79 Å and 2 Hf at 2.13 and 2.26 Å. The shortest Hf–Ge distance is 3.44 Å, Hf–Hf 3.59 Å and Ge–Ge 3.59 Å.", "Formation energy: −2.769 eV per atom, from hcp Hf (space group P6_3/mmc), Ge (space group Fd-3m) and O₂ molecules.", "Magnetism: no moments survive from a start with parallel spins.", "Band gap (optB86b-vdW): 4.18 eV, indirect, from Γ to a point near k = (0.58, 0.13, 0). The least direct gap is 4.27 eV, at Γ. Here k is in the reciprocal axes of the conventional cell."]}, "run_times": {"this_calculation": ["VASP, optB86b-vdW single point, 2 runs (12 atoms): 42 s (36 k-points, spin-polarised, light settings) and 1.9 min (144 k-points) on 16 vCPUs.", "The learned potential PET-OMat, finite-difference Hessian to precondition DFT's relaxation (12 atoms): 10 s on 4 vCPUs (AMD EPYC).", "VASP, optB86b-vdW relaxation (12 atoms, 36 k-points, 3 steps): 98 s on 16 vCPUs (AMD EPYC).", "VASP, optB86b-vdW single point with band energies (12 atoms, 75 k-points, bands at 130 k-points): 3.1 min on 16 vCPUs (AMD EPYC).", "Together these used 2.0 vCPU-hours."]}}